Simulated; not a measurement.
{"formula": "Cr2P", "space_group": "Pnma", "property": "Bader charges", "method": {"name": "r²SCAN, with Bader's analysis of the density", "program": "our DFT code", "known_error": "In our tests on over 100 crystals, our DFT code's and VASP's mean charges of an element differed by 0.01 e in the median, and by about 0.3 e at most, in perchlorates, where our DFT code's match a calculation with all the electrons."}, "notes": ["Sites are numbered by element in the order of the structure's list, and are given only where an element's atoms differ by 0.05 e or more.", "A range is over the atoms of one site, which the magnetic order or its distortion makes unlike.", "A Bader charge is not an oxidation state: in a salt it's usually smaller, and in an alloy it also counts how the atoms share the space.", "Our own script averages the atoms' charges, and gives any maximum of the density on a bond between two like atoms of a non-metal or metalloid to those atoms.", "Electrons between the atoms, as in an electride, count as an atom's unless the density has a maximum there.", "The remaining notes are on the crystal's structure and ground state.", "r²SCAN puts the magnetic metals Cr, Fe and Co too low in energy beside many of their compounds, so one that has been made can seem unstable, most of all where that element is among its competing phases.", "A non-collinear magnetic order, of which none was calculated, may be lower.", "r²SCAN can give a metal moments that are too large, or that the real one lacks, and can choose the wrong order.", "r²SCAN's large moments on Cr made several metals' volumes over 5% too large in our tests."], "caution": "The crystal's structure or ground state is in some doubt; see the notes after the results.", "values": {"mean_charges_e": {"Cr": 0.74, "P": -1.47}, "charges_of_unlike_sites_e": {"Cr1": 0.84, "Cr2": 0.63, "P": {"from": -1.51, "to": -1.44}}, "mean_basin_volumes_Å3": {"Cr": 10.7, "P": 17.0}}, "structure": {"cell": {"a": 6.04, "b": 3.586, "c": 7.085}, "sites": [["Cr", "4c", 0.0309, 0.25, 0.1652], ["Cr", "4c", 0.1403, 0.25, 0.5526], ["P", "4c", 0.2574, 0.25, 0.8606]], "relaxed_in": "r²SCAN", "starting_structure": "a calculated one from the Open Quantum Materials Database"}, "ground_state": {"method": "r²SCAN", "program": "our DFT code", "energy_above_hull_meV_per_atom": 22, "magnetic_order": "antiferromagnetic"}, "notes_on_the_results": {"notes": ["The remaining notes are on the crystal's structure and ground state.", "The crystal lies 22 meV per atom above another structure of this formula, one from the Materials Project in space group P-62m.", "In its magnetic order, a distortion strains the crystal by up to 1.3% and shifts atoms by up to 0.06 Å, which is averaged out in the structure that is given."]}, "run_times": {"this_property": ["Our DFT code, r²SCAN single point with Bader charges (24 atoms, 324 k-points, spin-polarised): 1.7 min on 16 vCPUs (Intel Xeon)."]}}